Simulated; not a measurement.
{"formula": "Ta4CSe5", "space_group": "C2/m", "property": "relaxed structure and formation energy", "method": {"name": "r²SCAN", "program": "dft", "known_error": "On compounds other than oxides and halides in our tests, it missed measured formation enthalpies by 0.06 eV per atom and volumes by 1.6% on average. Its competing phases and elements may have used any of our builds. Put on one zero, their energies agreed within 0.13 meV per atom in nine of ten, but about one magnetic run in fifty ended in another state."}, "notes": ["A learned potential took the relaxation's first steps, and DFT finished it. No distortion of lower symmetry was looked for, except any that an order of spins or orbitals brings, so the crystal may be unstable against one.", "The values with spin–orbit coupling rest on a further run, with no atom moved. All the others leave it out.", "The hull is built from a list of measured and predicted phases of these elements, in the same method. Most of those were relaxed by a learned potential and then loosely by DFT, which in a few left the potential's cell as it was.", "In our tests the cohesive energies of 22 transition metals missed by 0.4 eV per atom on average, and a compound carries its elements' errors in proportion.", "The states at the Fermi level are averaged over about 0.1 eV.", "A label such as Ta1 counts that element's sites, in the structure's order.", "The formation energy is relative to bcc Ta, graphite and trigonal Se.", "Our list of phases has no other structure of this formula, so none was compared."], "values": {"formation_energy_eV_per_atom": -0.872, "energy_above_hull_meV_per_atom": 22, "cohesive_energy_eV_per_atom": 6.08, "band_gap_eV": 0.0, "states_at_fermi_level_per_eV_per_atom": 0.21, "unenhanced_sommerfeld_coefficient_mJ_per_K2_per_mol_of_atoms": 0.48, "density_g_per_cm3": 9.69, "volume_Å3_per_atom": 19.38, "magnetic_order": "none", "formation_energy_with_spin_orbit_eV_per_atom": -0.87, "band_gap_with_spin_orbit_eV": 0.0, "states_at_fermi_level_with_spin_orbit_per_eV_per_atom": 0.21, "dimensions_of_bonding": 3, "is_polar": false, "nearest_neighbours_Å": {"Ta–C": 2.09, "Ta–Se": 2.57}, "neighbours": {"Ta1": "1 C at 2.09 Å, 5 Se (2 at 2.57, 2 at 2.59 and 1 at 3.08 Å) and 4 Ta (2 at 3.06 and 2 at 3.09 Å) [TaCSe₅ octahedron, uneven bonds, angles 78 to 102°]", "Ta2": "2 C at 2.25 Å (100° apart), 4 Se (1 at 2.58, 1 at 2.66 and 2 at 2.75 Å) and 5 Ta (1 at 2.90, 2 at 3.06 and 2 at 3.09 Å) [TaC₂Se₄ octahedron, angles 78 to 100°]", "C": "6 Ta (2 at 2.09 and 4 at 2.25 Å)", "Se1": "4 Ta at 2.75 Å", "Se2": "4 Ta (2 at 2.59, 1 at 2.66 and 1 at 3.08 Å)", "Se3": "3 Ta (2 at 2.57 and 1 at 2.58 Å)"}, "lowest_mixture_of_other_formulas": [{"formula": "TaSe2", "space_group": "R3m", "share_of_atoms": 0.6, "formation_energy_eV_per_atom": -0.939, "structure_is_from": "the Materials Project"}, {"formula": "Ta2CSe2", "space_group": "P-3m1", "share_of_atoms": 0.25, "formation_energy_eV_per_atom": -0.903, "structure_is_by_analogy": true}, {"formula": "Ta2C", "space_group": "P-3m1", "share_of_atoms": 0.15, "formation_energy_eV_per_atom": -0.698, "structure_is_from": "the Materials Project"}], "energy_above_that_mixture_meV_per_atom": 22}, "structure": {"cell": {"a": 16.051, "b": 3.448, "c": 7.19, "beta": 103.14}, "sites": [["Ta", "4i", 0.1338, 0, 0.0689], ["Ta", "4i", 0.4987, 0, 0.2012], ["C", "2a", 0, 0, 0], ["Se", "2c", 0, 0, 0.5], ["Se", "4i", 0.3306, 0, 0.1702], ["Se", "4i", 0.3383, 0, 0.6594]], "relaxed_in": "r²SCAN", "before_relaxation": {"source": "a calculated one from the Alexandria database", "space_group": "C2/m", "cell": {"a": 16.136, "b": 3.444, "c": 7.243, "beta": 103.1}, "sites": [["Ta", "4i", 0.1341, 0, 0.069], ["Ta", "4i", 0.4985, 0, 0.2017], ["C", "2a", 0, 0, 0], ["Se", "2c", 0, 0, 0.5], ["Se", "4i", 0.3299, 0, 0.1713], ["Se", "4i", 0.3383, 0, 0.6578]]}}, "notes_on_the_results": {"notes": ["Through its 1 C and 5 Se, Ta1 shares edges with 8 Ta, and corners with 2 Ta (Ta–C/Se–Ta 171 to 180°). Through its 2 C and 4 Se, Ta2 shares edges with 8 Ta, and corners with 5 Ta (Ta–C/Se–Ta 171 to 180°).", "The strongest bonds, judged by their lengths, form a three-dimensional network, which would be layers without the Ta–Se bonds of 3.08 Å or more.", "No lower state came from starting with parallel spins.", "Its electrons could fill whole bands, but these overlap the next by at least 1.29 eV."]}, "run_times": {"relaxation_and_ground_state": ["The learned potential PET-MAD, first guess at the structure, which DFT may not use (10 atoms): 16 s on 4 vCPUs (AMD EPYC).", "r²SCAN single point, 2 runs (10 atoms): 14 s (200 k-points, light settings) and 15 s (60 k-points, spin-polarised) on 4 vCPUs (AMD EPYC).", "r²SCAN single point, 3 runs (10 atoms): from 7 s to 13 s (both of those: 200 k-points, spin-polarised, light settings) on 16 vCPUs (AMD EPYC), summing to 31 s.", "r²SCAN relaxation, 2 runs (10 atoms): 12 s (240 k-points, 6 steps) and 21 s (525 k-points, 4 steps) on 16 vCPUs (AMD EPYC).", "r²SCAN single point with band energies (10 atoms, 240 k-points, bands at 333 k-points): 15 s on 16 vCPUs (AMD EPYC).", "r²SCAN single point with density of states (10 atoms, 96 k-points, 768-point k-mesh for the density of states): 14 s on 16 vCPUs (AMD EPYC).", "r²SCAN+SOC single point with density of states (10 atoms, 96 k-points, 768-point k-mesh for the density of states): 30 s on 16 vCPUs (AMD EPYC).", "Together these used 36 vCPU-minutes."]}}